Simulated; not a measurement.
{"formula": "Tl3La2ScS6", "space_group": "C2/m", "property": "band gap", "method": {"name": "HSE06, without phonons or spin–orbit coupling, but for the values that name the coupling", "program": "dft", "known_error": "In our tests on 150 semiconductors to which it gave 1 to 4 eV, HSE06 missed the measured gap by 0.3 eV on average, and was up to about 1 eV too narrow in ionic ones."}, "notes": ["HSE06's band edges were sought on its k-mesh, at points where the ground state's bands lie at or near their edges, and where its own levels pointed to a narrower gap. So a place that symmetry doesn't fix is usually taken from those bands, and is only rough.", "The change that spin–orbit coupling makes to the gap is from HSE06 made self-consistent with it.", "Coordinates of k are in the reciprocal axes of the conventional cell."], "structure": {"cell": {"a": 7.111, "b": 12.267, "c": 7.735, "beta": 107.66}, "sites": [["Tl", "2a", 0, 0, 0], ["Tl", "4g", 0, 0.3309, 0], ["La", "4h", 0, 0.1665, 0.5], ["Sc", "2d", 0, 0.5, 0.5], ["S", "4i", 0.2613, 0, 0.7079], ["S", "8j", 0.22, 0.3468, 0.6991]], "relaxed_in": "r²SCAN+rVV10", "starting_structure": "a calculated one from the Alexandria database"}, "values": {"band_gap_eV": 2.06, "gap_type": "indirect", "valence_top_at": "zone-boundary point k = (0, 0, 0.5)", "conduction_bottom_at": "near k = (0.64, 0, −0.49)", "least_direct_gap_eV": 2.46, "least_direct_gap_at": "zone-boundary point k = (0, 0, 0.5)", "band_gap_with_spin_orbit_eV": 2.02, "least_direct_gap_with_spin_orbit_eV": 2.31}, "ground_state": {"method": "r²SCAN+rVV10", "program": "dft", "energy_above_hull_meV_per_atom": 32, "band_gap_eV": 1.69, "band_gap_with_spin_orbit_eV": 1.65, "magnetic_order": "none"}, "run_times": {"this_property": ["HSE06 single point with band energies, 2 runs (12 atoms): 20 s (18 k-points, bands at 1 k-point) and 27 s (30 k-points, bands at 10 k-points) on 16 vCPUs (Intel Xeon).", "HSE06+SOC single point with band energies (12 atoms, 18 k-points, bands at 1 k-point): 2.0 min on 16 vCPUs (Intel Xeon).", "Together these used 45 vCPU-minutes."]}}